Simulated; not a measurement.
{"film": "amorphous In–Ga–Zn oxide (In:Ga:Zn = 1:3:6)", "defect": "an oxygen vacancy", "series": "Oxygen vacancies in amorphous In–Ga–Zn oxide (In:Ga:Zn = 1:3:6), from site to site", "method": "Plane-wave PAW DFT in our DFT code, at the one k-point (¼, ¼, ¼) and at the film's own fixed lattice. r²SCAN found the structures, with the middle of a smooth cutoff at 330 eV in the searches and then at 540 eV. HSE06, DD-PBE0 and HISS are single points at those structures, at 510 eV. DD-PBE0 has 1/ε∞ = 0.288 of exact exchange, by the film's calculated ε∞, and HISS is a double range-separated hybrid. An even number of electrons was relaxed without spin, and then tested for a lower magnetic state in r²SCAN, but in the hybrids only at saddles with a narrow gap. \"HSE06, relaxed\" is no single point, but has each structure converged again in HSE06. At each charge DFT relaxed starting structures about the site, and for a full shell that stayed there a learned potential proposed more. The lowest form at the site was taken, which needn't be the lowest in the cell. Where hops were searched, it then settled, step by step, into any lower minimum that it reaches with its electrons kept, either over less than 0.2 eV or, if that minimum is no hop away, by a way no higher than its lowest hop. Values are for the settled form unless they say otherwise. A vacancy lies at that O site of the perfect film which is left over when all O are matched to those by the least movement, so it can move while trapped electrons stay on some of the same metals. An ionised one often settles at another site, and its main level then includes that move. Annealing, which wasn't done, would let an ionised one find lower sites and the glass close up further about it, and so raise its levels. A formation energy has the Fermi level at the conduction edge, counts O from ½O₂ and H from ½H₂ at rest, and has Kumagai and Oba's correction for a charge's images. A level (q/q′) is the Fermi level at which those charges tie. Levels are counted from the same method's conduction edge in the perfect cell, with its atoms at rest, so a negative one is in the gap and a positive one in the band. That edge is at Γ, from a 2×2×2 mesh. Electrons that spread over more than a quarter of the atoms are the band's, and give no value. Atoms' shares and charges, lengths and harmonic wavenumbers are r²SCAN's. A free energy adds the ideal gas and three modes for each atom that comes or goes, and no other change in the film's vibrations or edges. To see whether the glass itself had relaxed, each full shell's form was undone, with any missing O put back in the best of up to 25 holes. A form one hop away wasn't, and may include such a gain. It's the end of one of the lowest few hops, and others may end lower. In, Ga and Zn count as bonded to O within 2.65, 2.35 and 2.5 Å, and to H within 2.45, 2.2 and 2.25. A bond to O is broken or made if it passes that by 0.15 Å on both sides. Coordinates are in Å from the O, the vacant site, the H or the middle of two H.", "film's_making": "The film is modelled by 8 cubic, periodic and stoichiometric cells of 154 atoms, with no surface and no hydrogen of their own. A learned potential cooled each from a melt, at 10 K/ps from 1,900 to 700 K, at no pressure. r²SCAN relaxed the cells to zero pressure, though a cube keeps a shear stress of about 1 GPa, and aged them: it put a vacancy (neutral, and +2) or a proton at each O, or a hydride beside each metal atom, relaxed, undid that and relaxed again, and kept any form that was over 0.04 eV lower with no O–O or metal–metal bond. A wider search can still find lower ones. A sputtered or ALD film isn't made so, and its structure may differ.", "known_errors": "At 34 sites r²SCAN's search was repeated with twice the effort and another seed. Of their 60 forms, 49 kept their energy within 0.05 eV. Seven came out lower, by up to 0.4 eV (about 30% of r²SCAN's gap), and four higher, by up to 0.75. Forms in five compositions were relaxed again in cells eight times as large, in r²SCAN at the lower cutoff and with no new search. Some bare vacancies then gave their electrons to the band, and fell by 0.4 to 1.5 eV (30% of r²SCAN's gap or more), so the small cell can hold forms that a film wouldn't. They were all three neutral ones whose filled level lay within 0.3 eV of the conduction edge, three of 13 from there to 0.7, and seven of nine at +1 within 0.6, but none of 13 deeper forms. With electrons kept at the defect, 39 levels moved by 0.05 eV (root mean square; 4% of that gap), and 81 formation energies by 0.06, but 20 others, in which more than five atoms move over 0.5 Å, by 0.18 (15%). At the same structures, 16 r²SCAN levels differed in VASP by 0.04 eV, and 40 formation energies by 0.07 (root mean squares; 3 and 5% of the gap). From each method's conduction edge, 29 levels lay on average 0.57 eV higher in r²SCAN than in the RPA with G₀W₀'s edge, and 0.40 higher in HSE06 (19 and 14% of G₀W₀'s gap). DD-PBE0's and HISS's differed from the RPA's by 2 and 5% of it (root mean squares), though their gaps are 17% wider. Where the ionised vacancy barely stays at its site, how far it settles depends on the search. ", "lab_check": "We found no measured thermodynamic level or formation energy of this defect in an amorphous film, so those and their trends with composition are unchecked. In crystalline ZnO, each method makes the vacancy deep, with no stable +1 charge, as is observed. Its filled level's depth there was 32% (1.0 eV) less than its absorption peak's energy in HSE06, which misses our bar of 0.8 eV, and 9 to 11% less in DD-PBE0 and HISS. With no bar set, 53 neutral vacancies' filled levels in amorphous InGaZnO₄ were compared with the mean optical depths of states in two sorts of transistor, which were put down to vacancies only by comparison with DFT. On average HSE06's were 17 and 31% too shallow, DD-PBE0's 36 and 13% too deep, and HISS's within 15%. HSE06's gap of amorphous InGaZnO₄ is 21% under measured ones, and DD-PBE0's and HISS's are 8 to 9% over.", "cell": {"atoms": "In7 Ga21 Zn42 O84", "side_Å": 12.53, "film's_density_g/cm³": 5.44}, "site": "cell 3, site 127 (InZn2), an O that was chosen at random, apart from its cell's others", "that_O_in_the_perfect_film": {"its_metals_(and_how_many_O_each_has)": "Zn at 1.95 Å (4 O), Zn at 1.97 Å (4 O), In at 2.06 Å (5 O)", "Bader_charge_e": -1.27, "electron's_potential_energy_over_the_mean_at_O_eV": 0.35, "atoms_within_3.5_Å_xyz": "O 0.00 0.00 0.00; Zn 0.80 1.43 -1.05; Zn -1.62 0.70 0.87; In 1.59 -0.79 1.05; Zn 1.04 -1.28 -2.34; Zn -2.22 -0.99 -1.53; O -2.73 0.77 -0.71; O 1.87 -2.17 -0.71; O 0.74 1.14 2.73; O -1.86 -0.53 2.36; O 1.22 2.84 0.23; O 2.05 0.48 -2.33; Zn -1.59 -2.30 1.48; O 0.21 -2.69 1.73; O -0.78 -1.73 -2.61; Ga 0.28 2.71 1.79; O 3.26 0.38 0.30; O -0.40 2.44 -2.27; O -1.55 2.51 1.64"}, "cell's_gap_eV": {"r²SCAN": 1.51, "HSE06": 2.72, "DD-PBE0": 3.8, "HISS": 3.64, "HSE06, relaxed": 2.77}, "calculated_static_permittivity_in_the_correction": 11.7, "charges": [{"charge": "+2", "starting_structures": "30, of which 5 went to another place or bonding", "film's_change": {"furthest_move": "Zn by 1.10 Å", "move_over_0.5_Å": "3 Zn and 1 O", "bonds_broken": "2 Zn–O", "bonds_made": "3 Zn–O"}, "atoms_within_3.5_Å_xyz": "In 1.77 -0.88 1.14; Zn 1.20 1.84 -1.35; O 1.74 -2.02 -0.71; O 0.80 0.93 2.59; O -2.69 0.80 -0.70; Zn 1.01 -1.21 -2.46; Zn -2.31 -0.98 -1.52; O 1.28 2.68 0.32; Zn -2.63 0.95 1.22; O 0.19 -2.60 1.66; O -1.95 -0.50 2.36; Zn -1.64 -2.25 1.47; O -0.82 -1.65 -2.56; Ga 0.24 2.60 1.80; O 2.11 0.48 -2.38; O 3.25 0.38 0.27; O -1.58 2.53 1.75", "formation_energy_eV": {"r²SCAN": 4.2, "HSE06": 4.61, "DD-PBE0": 5.59, "HISS": 5.72, "HSE06, relaxed": 4.59}, "of_which_the_images'_correction_in_r²SCAN_eV": 0.46, "a_lower_form_one_hop_away": {"hop": "the vacancy moves", "barrier_in_r²SCAN_eV": 0.42, "formation_energy_eV": {"r²SCAN": 3.64, "HSE06": 4.06, "DD-PBE0": 5.06, "HISS": 5.22, "HSE06, relaxed": 4.11}}}, {"charge": "+1", "starting_structures": "3", "trapped_electrons": {"of_the_highest_filled_level": "In with 4 O has 33% (and gains 0.48 e), Zn with 4 O has 5% (and gains 0.04 e)", "closest_of_those_metals": "In–Zn at 3.36 Å, against 3.16 in the perfect film"}, "film's_change": {"furthest_move": "O by 1.08 Å", "move_over_0.5_Å": "2 O and 2 Zn", "bonds_broken": "1 Zn–O", "bonds_made": "2 Zn–O"}, "trapped_electrons'_Kohn–Sham_level_eV": {"r²SCAN": -0.58, "HSE06": -1.14, "DD-PBE0": -2.07, "HISS": -1.62, "HSE06, relaxed": -1.22}, "formation_energy_eV": {"r²SCAN": 3.99, "HSE06": 4.1, "DD-PBE0": 4.62, "HISS": 4.81, "HSE06, relaxed": 4.12}, "of_which_the_images'_correction_in_r²SCAN_eV": 0.11}, {"charge": "0", "starting_structures": "43", "trapped_electrons": {"of_the_highest_filled_level": "Zn with 3 O has 15% (and gains 0.45 e), In with 5 O has 13% (and gains 0.48 e), Zn with 3 O has 11% (and gains 0.26 e)", "closest_of_those_metals": "Zn–Zn at 2.71 Å, against 3.17 in the perfect film"}, "film's_change": {"furthest_move": "Zn by 0.50 Å", "bonds_broken": "1 Zn–O", "bonds_made": "1 Zn–O"}, "atoms_within_3.5_Å_xyz": "Zn 0.64 1.20 -0.92; Zn -1.43 0.67 0.75; In 1.51 -0.62 1.00; O -2.70 0.67 -0.70; O 1.83 -2.10 -0.76; O -1.83 -0.51 2.26; Zn 1.04 -1.29 -2.45; Zn -2.29 -1.08 -1.60; O 0.74 1.21 2.69; O 2.01 0.49 -2.32; O 1.14 2.90 0.09; O -0.50 2.26 -2.16; O 0.18 -2.70 1.71; Zn -1.62 -2.34 1.48; O -0.79 -1.73 -2.63; Ga 0.27 2.76 1.73; O -1.55 2.48 1.56; O 3.29 0.41 0.28", "trapped_electrons'_Kohn–Sham_level_eV": {"r²SCAN": -1.14, "HSE06": -1.87, "DD-PBE0": -2.82, "HISS": -2.42, "HSE06, relaxed": -1.84}, "formation_energy_eV": {"r²SCAN": 3.7, "HSE06": 3.5, "DD-PBE0": 3.59, "HISS": 3.99, "HSE06, relaxed": 3.49}}], "level_(+2/0)_from_the_conduction_edge_eV": {"r²SCAN": -0.25, "HSE06": -0.56, "DD-PBE0": -1.0, "HISS": -0.86, "HSE06, relaxed": -0.55}, "that_level_with_the_lower_forms_one_hop_away_eV": {"r²SCAN": 0.03, "HSE06": -0.28, "DD-PBE0": -0.73, "HISS": -0.61, "HSE06, relaxed": -0.31}, "stable_charge_at_the_conduction_edge,_before_any_hop": {"r²SCAN": "0", "HSE06": "0", "DD-PBE0": "0", "HISS": "0", "HSE06, relaxed": "0"}, "those_methods_agree_on_it": true, "levels_with_every_charge_at_the_chosen_site_eV": {"(+2/+1)": {"r²SCAN": -0.21, "HSE06": -0.51, "DD-PBE0": -0.97, "HISS": -0.91, "HSE06, relaxed": -0.47}, "(+1/0)": {"r²SCAN": -0.29, "HSE06": -0.61, "DD-PBE0": -1.03, "HISS": -0.82, "HSE06, relaxed": -0.64}}, "correlation_energy_U_there,_the_second_electron's_level_less_the_first's_eV": {"r²SCAN": -0.08, "HSE06": -0.09, "DD-PBE0": -0.06, "HISS": 0.09, "HSE06, relaxed": -0.16}, "notes": ["At charge +1, in r²SCAN, the highest filled level lies over the conduction edge or within 0.6 eV of it, so in a larger cell the band may take its electrons.", "In r²SCAN, the other charge is the stable one after that hop."], "note_on_the_runs": "A run of rough relaxations has up to four, with the time of all and the steps of the longest.", "run_times": ["rough r²SCAN relaxations of a search, in our DFT code, 38 runs (153 to 154 atoms): 47 to 560 s each on 8 vCPUs (AMD EPYC).", "relaxations with a learned potential, and not DFT, 2 runs (153 atoms): 5 s each on one shared H100.", "r²SCAN relaxation and single point, in our DFT code, 3 runs (153 atoms): 239 to 458 s each on 8 vCPUs (AMD EPYC).", "single points in HSE06, DD-PBE0, HISS, with the search for lower states, in our DFT code, 4 runs (153 to 154 atoms): 35 to 65 s each on one H200.", "HSE06 relaxation and single point, in our DFT code, 4 runs (153 to 154 atoms): 19 to 34 s each on one H200.", "the molecule O₂ in each method, in our DFT code (2 atoms): 270 s on 8 vCPUs (AMD EPYC).", "r²SCAN force constants by finite differences, in our DFT code (154 atoms): 222 s on 8 vCPUs (AMD EPYC).", "r²SCAN relaxation and single point, in our DFT code (154 atoms): 11 s on one H200.", "single points in r²SCAN, HSE06, DD-PBE0, HISS, with the search for lower states, in our DFT code (154 atoms): 92 s on one H200.", "single points in HSE06, with the search for lower states, in our DFT code (154 atoms): 34 s on one H200."]}